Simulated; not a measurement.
{"formula": "Ce3Pt5Si", "space_group": "Imma", "property": "a calculation that gave no result", "of": {"calculation": "a calculation of field gradients", "settings": {"element": "Pt", "spin_orbit": false}}, "method": {"name": "a calculation of field gradients, for the crystal as relaxed in r²SCAN", "program": "dft"}, "notes": ["The remaining notes are on the crystal's structure and ground state.", "r²SCAN leaves the 4f electron of trivalent Ce at the Fermi level, which can make an insulator a metal. A partly filled 4f shell has several states in r²SCAN, and a calculation can end in one that is up to 0.1 eV per atom above the lowest.", "r²SCAN can give a metal moments that are too large, or that the real one lacks, and can choose the wrong order."], "caution": "The crystal's structure or ground state is in some doubt; see the notes after the results.", "structure": {"cell": {"a": 7.328, "b": 13.021, "c": 7.553}, "sites": [["Ce", "4e", 0, 0.25, 0.6287], ["Ce", "8h", 0, 0.0494, 0.2771], ["Pt", "4c", 0.25, 0.25, 0.25], ["Pt", "16j", 0.2018, 0.1059, 0.9369], ["Si", "4e", 0, 0.25, 0.0323]], "relaxed_in": "r²SCAN", "starting_structure": "a calculated one from the Materials Project"}, "ground_state": {"method": "r²SCAN", "program": "dft", "energy_above_hull_meV_per_atom": 3, "magnetic_order": "ferromagnetic", "kind_of_order_is_decided_in_this_method": false}, "notes_on_the_results": {"notes": ["It was stopped before it finished.", "The remaining notes are on the crystal's structure and ground state.", "The magnetic order is undecided, since the lowest states are too close to rank with confidence."]}, "run_times": {"this_calculation": ["r²SCAN single point with electric field gradients, with its SCF unconverged, 2 runs (36 atoms, 144 k-points, spin-polarised, 800 eV cutoff): 39 min to 1.7 h each on 32 vCPUs (AMD EPYC).", "r²SCAN single point with electric field gradients, with its SCF unconverged (36 atoms, 72 k-points, spin-polarised, 800 eV cutoff): 75 min on 16 vCPUs (AMD EPYC).", "r²SCAN single point with electric field gradients, out of memory (36 atoms, 144 k-points, spin-polarised, 800 eV cutoff): 3 s on 32 vCPUs (AMD EPYC).", "Together these used 97 vCPU-hours."]}}